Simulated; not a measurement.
{"formula": "Y3RhAl3Sn2", "space_group": "P-62m", "property": "plasma frequency and Fermi velocity", "method": {"name": "r²SCAN", "program": "The DFT code and BoltzTraP2 26.3.1", "known_error": "In our tests on 28 metals, its plasma frequencies missed the measured ones by 13% in the median and were mostly too high, most of all in the magnets Fe and FeSn, at 1.7 and 2.6 times the measured."}, "notes": ["BoltzTraP2 interpolated the bands from 96 irreducible k-points. The sums over the Fermi surface are at 300 K, without spin–orbit coupling. The plasma frequency is Drude's, unscreened. All electrons are taken to have one mean free path λ, which isn't calculated. Correlations that make electrons heavier are left out."], "values": {"plasma_frequency_eV": 2.94, "rms_fermi_velocity_1e5_m_per_s": 5.25, "resistivity_times_mean_free_path_1e-16_ohm_m2": 30.7, "lowest_plasma_frequency_eV": 2.86, "highest_plasma_frequency_eV": 3.09, "resistivity_times_mean_free_path_along_best_axis_1e-16_ohm_m2": 25.2, "resistivity_times_mean_free_path_along_worst_axis_1e-16_ohm_m2": 34.4}, "structure": {"cell": {"a": 7.219, "c": 4.342}, "sites": [["Y", "3f", 0.3965, 0, 0], ["Rh", "1a", 0, 0, 0], ["Al", "3g", 0.7808, 0, 0.5], ["Sn", "2d", "1/3", "2/3", 0.5]], "relaxed_in": "r²SCAN", "starting_structure": "a calculated one from the Alexandria database"}, "ground_state": {"method": "r²SCAN", "program": "dft", "energy_above_hull_meV_per_atom": 54, "magnetic_order": "none"}, "notes_on_the_results": {"notes": ["The plasma frequency is 2.86 eV in the ab plane and 3.09 along c, with a root mean square of 2.94. On their own k-mesh, these sums have 0.26 states per eV and atom at the Fermi level.", "The resistivity times λ is 34.4 × 10⁻¹⁶ Ω m² in the ab plane and 25.2 along c, with a harmonic mean of 30.7."]}, "run_times": {"this_property": ["r²SCAN single point with band energies, 2 runs (9 atoms, 324 k-points): 19 s (bands at 96 k-points) and 20 s (bands at 48 k-points) on 4 vCPUs.", "r²SCAN single point with band energies (9 atoms, 324 k-points, bands at 320 k-points): 13 s on 16 vCPUs (AMD EPYC).", "BoltzTraP2, band interpolation and Boltzmann transport, 2 runs (9 atoms, 6 bands): 3 s (96 irreducible k-points) and 4 s (48 irreducible k-points) on 4 vCPUs (AMD EPYC).", "Together these used 6.5 vCPU-minutes."]}}